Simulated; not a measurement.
{"subject": "Diffusion of one Ir adatom on fcc Co(111)", "series": ["Adatoms on fcc Co(111), in which the adatom changes", "Ir adatoms on metals' close-packed faces, in which the substrate's metal changes"], "substrate": "The cell has Co₆₄ and one adatom, in 10.06 × 10.06 Å at 60°, and is 21.9 Å high. It was cut from the fcc crystal (a = 3.557 Å in RPBE), with close-packed rows along x, and its lowest 32 atoms are held. In RPBE the slab's moments of over 0.3 μB are all parallel. The clean slab was relaxed in each semilocal method, also from one random shake, which found nothing lower by over 0.02 eV. No other reconstruction was tried, whatever the real face does.", "method": {"RPBE": "Plane-wave PAW in the DFT code, with a cutoff of 420 eV (the middle of a smooth one), 3 × 3 k-points centred on Γ, Gaussian smearing of 0.15 eV extrapolated to zero, and a dipole correction. Spin is collinear, with a free moment. Each site and saddle is converged to 0.03 eV/Å on DFT's own forces, and each saddle's DFT curvature along its path is negative or nearly zero, unless a doubt says otherwise. Forces had an SCF tolerance of 1e-6 eV an atom, which is looser than the default. Each energy had the default, and the program's search for lower electronic states. In a magnetic slab that search keeps the order of the slab's moments.", "r²SCAN+rVV10": "Converged in the same way at its own lattice constant (-1.5%), with a cutoff of 570 eV. Its points began at RPBE's, and it had no search of its own for other sites or paths.", "search": "The learned potential PET-OMat-S v1.0.0, corrected to this case's 11 RPBE points, proposed the structures. From 6 unlike places it found 2 sites and traced 2 paths between sites, and 4 exchanges with one surface atom, of which DFT followed the lowest if it came within about 0.6 eV of the hops. Every energy here is DFT's, but which sites a saddle joins, and the stability of each point in other directions, rest on that corrected potential. An exchange that DFT didn't follow can still end far below the adatom's lowest site.", "left_out": "The energies have no zero-point or thermal part, and no spin–orbit coupling. The cell is neutral, and the surface has no defects but those named."}, "known_errors": ["Against 87 measured barriers on flat faces, mostly of metals, r²SCAN+rVV10's median error is 26% (0.08 eV), more often too high than too low, which misses our mark of 20%. Between cases that share an adatom or a substrate and differ by over 0.1 eV, it has the right order in 169 of 186 pairs, with a mean error of 47% of the mean difference. The measurements have errors too, and those of different laboratories sometimes differ severalfold. On the 67 that all three have, the median errors are 25% in r²SCAN+rVV10, 26% in PBEsol and 19% in RPBE.", "Against 26 measured adsorption energies of metal atoms, nearly all on metals, r²SCAN+rVV10's median error is 26% (0.53 eV; always guessing the measured median gives 15%), and it binds too strongly in 21. That misses our mark of 10%.", "A harder search from other starts, begun on another potential, was made for 24 random cases of this sort. It changed none of 31 barriers by over 0.03 eV, and 2 more had a value in only one of the searches. Rearranged structures are only met by chance, and it met one over 0.1 eV below the usual search's lowest in 1 of those cases. In one its lowest site was 1.6 eV (20%) higher.", "In 15 random cases on flat metals, two more layers with a finer k-mesh and more vacuum changed barriers by a mean of 0.01 eV (2% of their mean size) and at most 0.03 eV, and adsorption energies by a mean of 0.04 eV (1% or less of their mean size) and at most 0.14 eV. In 1 case the larger cell gave no barrier. In one more the two cells' lowest sites were unlike structures, 2.8 eV apart.", "In 11 random cases on flat metals, a wider cell changed barriers by a mean of 0.01 eV (3% of their mean size) and at most 0.07 eV, and adsorption energies by a mean of 0.04 eV (1% of their mean size) and at most 0.11 eV. In one more the two cells' lowest sites were unlike structures, 1.1 eV apart."], "meanings": "An adsorption energy is from the clean slab and the free atom, and is negative where the atom binds. A barrier for hopping is the highest saddle on the lowest route that was found from the adatom's lowest site to a copy of it, less that site's energy. A structure counts as rearranged, and not as a site, if an atom of the slab has left its place, or if the adatom lies over 2 Å below where it would touch the slab from above (by covalent radii).", "energies_eV": {"barrier for hopping, in the easiest direction": {"RPBE": 0.154, "r²SCAN+rVV10": 0.03}, "adsorption energy": {"RPBE": -5.087, "r²SCAN+rVV10": -6.053}}, "rates_per_second": {"about": "At 25, 100, 250 and 400 °C, for crossing one copy of that saddle from the site that its barrier counts from, by transition-state theory with no tunnelling or recrossing. Every method takes RPBE's prefactors, which treat the adatom alone, on a held slab, as a quantum harmonic oscillator. The prefactors haven't been checked against measurements, and an error of 0.1 eV in a barrier changes a rate 49-fold at 25 °C and 5.6-fold at 400 °C.", "hopping, in the easiest direction": {"prefactor": "1.9e12, 1.9e12, 1.9e12, 1.9e12 (from vibrations of 2.3, 2.3 and 4.7 THz at the site, and 2.8 and 4.7 THz across the saddle)", "RPBE": "4.7e9, 1.6e10, 6.2e10, 1.3e11", "r²SCAN+rVV10": "5.9e11, 7.5e11, 9.7e11, 1.1e12"}}, "routes_in_RPBE": {"barrier for hopping, in the easiest direction": "Routes of this height span the whole plane. On the corrected potential one of them has 2 moves, of 1.5 and 1.5 Å, and advances by (1.3, 2.2) Å."}, "sites_and_saddles_in_RPBE": {"lowest site": {"place": "an hcp hollow (above an atom of the second layer)", "nearest_neighbours_A": "3 Co at 2.35", "height_over_the_clean_slab's_outermost_atom_A": 1.82, "most_displaced_atom_of_the_slab": "Co, by 0.11 Å", "adatom's_Bader_charge_e": -0.45, "adatom's_Hirshfeld_moment_muB_along_the_top_layer's": 1.45, "change_in_the_work_function_eV": -0.28, "atoms_around_the_adatom_A": "Ir 0.00 0.00 0.00; Co 1.34 0.77 -1.77; Co 0.00 -1.55 -1.77; Co -1.34 0.77 -1.77; Co 2.51 -1.45 -1.80; Co 0.00 2.90 -1.80; Co -2.52 -1.45 -1.80; Co 0.00 0.00 -3.77"}, "saddle of the hop": {"energy_over_the_lowest_site_eV": 0.154, "place": "0.2 Å from a bridge", "nearest_neighbours_A": "2 Co at 2.32, 1 Co at 2.53", "height_over_the_clean_slab's_outermost_atom_A": 1.82, "most_displaced_atom_of_the_slab": "Co, by 0.15 Å", "adatom's_Bader_charge_e": -0.46, "adatom's_Hirshfeld_moment_muB_along_the_top_layer's": 1.47, "change_in_the_work_function_eV": -0.29, "adatom's_rough_share_of_the_motion_along_the_path": 0.82, "atoms_around_the_adatom_A": "Ir 0.00 0.00 0.00; Co 0.93 -1.08 -1.83; Co -0.47 1.34 -1.83; Co -1.64 -0.95 -1.67; Co 2.06 1.19 -1.71; Co -0.42 -3.17 -1.81; Co -2.96 1.22 -1.81; Co 0.84 0.49 -3.78; Co 3.38 -0.97 -1.82; Co 0.85 3.42 -1.82; Co -1.68 0.48 -3.78; Co -0.43 -1.69 -3.78"}, "other site 1": {"energy_over_the_lowest_site_eV": 0.12, "place": "an fcc hollow (above no atom of the second layer)", "nearest_neighbours_A": "3 Co at 2.36", "height_over_the_clean_slab's_outermost_atom_A": 1.86, "most_displaced_atom_of_the_slab": "Co, by 0.10 Å", "adatom's_Bader_charge_e": -0.45, "adatom's_Hirshfeld_moment_muB_along_the_top_layer's": 1.49, "change_in_the_work_function_eV": -0.31, "atoms_around_the_adatom_A": "Ir 0.00 0.00 0.00; Co 1.32 -0.76 -1.80; Co -1.33 -0.76 -1.80; Co 0.00 1.53 -1.80; Co 0.00 -2.91 -1.83; Co 2.52 1.46 -1.83; Co -2.52 1.46 -1.83; Co 0.00 -1.45 -3.82; Co 1.26 0.73 -3.82; Co -1.26 0.73 -3.82"}}, "clean_surface": {"work_function_eV": {"RPBE": 4.82, "r²SCAN+rVV10": 5.2}, "top_layer's_d_band_centre_from_the_Fermi_level_eV": {"RPBE": {"Co": -1.34}}, "largest_Hirshfeld_moment_of_an_atom_muB": {"RPBE": 1.76, "r²SCAN+rVV10": 1.86}}, "free_atom": {"moment_muB": {"RPBE": 3.0, "r²SCAN+rVV10": 3.0}}, "run_times": ["r²SCAN+rVV10 relaxation of a bulk metal in the DFT code (1 atoms): 13 s on 8 vCPUs (AMD EPYC).", "r²SCAN+rVV10 relaxation of a clean slab (64 atoms): 470 s on 16 vCPUs (AMD EPYC).", "RPBE relaxation of a bulk metal in the DFT code (1 atoms): 6 s on 8 vCPUs (AMD EPYC).", "RPBE relaxation of a clean slab, 2 runs (64 atoms): 52 to 285 s each on 16 vCPUs (Intel Xeon).", "search for sites and paths on the learned potential PET-OMat-S v1.0.0 (65 atoms): 111 s on 8 vCPUs (Intel Xeon).", "RPBE single points that steer the search in the DFT code, 2 runs (65 atoms): 845 s each on 16 vCPUs (Intel Xeon).", "search for sites and paths on the learned potential PET-OMat-S v1.0.0, corrected to the DFT points so far, 3 runs (65 atoms): 60 to 216 s each on 8 vCPUs (AMD EPYC, Intel Xeon).", "RPBE points that settle a minimum, and its search for lower states, in the DFT code, 2 runs (65 atoms): 415 to 677 s each on 16 vCPUs (AMD EPYC 9755, Intel Xeon).", "RPBE points that settle a saddle, and its search for lower states, in the DFT code (65 atoms): 280 s on 16 vCPUs (AMD EPYC).", "RPBE single point of a clean slab, with the search for lower states, in the DFT code (64 atoms): 154 s on 16 vCPUs (AMD EPYC).", "RPBE states of a free atom in the DFT code (1 atoms): 49 s on 8 vCPUs (AMD EPYC).", "RPBE single points for the adatom's vibrations in the DFT code, 2 runs (65 atoms): 461 to 614 s each on 16 vCPUs (AMD EPYC, AMD EPYC 9755).", "r²SCAN+rVV10 single point of a clean slab, with the search for lower states, in the DFT code (64 atoms): 577 s on 16 vCPUs (AMD EPYC).", "r²SCAN+rVV10 states of a free atom in the DFT code (1 atoms): 242 s on 8 vCPUs (AMD EPYC).", "r²SCAN+rVV10 points that settle a minimum, and its search for lower states, in the DFT code, 2 runs (65 atoms): 472 to 661 s each on 16 vCPUs (AMD EPYC, Intel Xeon).", "r²SCAN+rVV10 points that settle a saddle, and its search for lower states, in the DFT code (65 atoms): 1,513 s on 16 vCPUs (Intel Xeon)."]}